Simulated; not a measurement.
{"formula": "Ag2PdF5", "space_group": "C2/c", "property": "Bader charges", "method": {"name": "r²SCAN, with Bader's analysis of the density", "program": "our DFT code", "known_error": "In our tests on over 100 crystals, our DFT code's and VASP's mean charges of an element differed by 0.01 e in the median, and by about 0.3 e at most, in perchlorates, where our DFT code's match a calculation with all the electrons."}, "notes": ["A Bader charge is not an oxidation state: in a salt it's usually smaller, and in an alloy it also counts how the atoms share the space.", "Our own script averages the atoms' charges, and gives any maximum of the density on a bond between two like atoms of a non-metal or metalloid to those atoms.", "The remaining notes are on the crystal's structure and ground state.", "r²SCAN can choose the wrong magnetic order, or give one to a crystal that really has none."], "caution": "The crystal's structure or ground state is in some doubt; see the notes after the results.", "values": {"mean_charges_e": {"Ag": 0.82, "Pd": 1.57, "F": -0.64}, "mean_basin_volumes_Å3": {"Ag": 18.8, "Pd": 12.2, "F": 12.9}}, "structure": {"cell": {"a": 10.949, "b": 5.51, "c": 8.239, "beta": 112.91}, "sites": [["Ag", "8f", 0.1464, 0.4764, 0.3236], ["Pd", "4a", 0, 0, 0], ["F", "4e", 0, 0.1034, 0.25], ["F", "8f", 0.1353, 0.2506, 0.041], ["F", "8f", 0.1431, 0.2419, 0.5992]], "relaxed_in": "r²SCAN", "starting_structure": "a calculated one from the Alexandria database"}, "ground_state": {"method": "r²SCAN", "program": "our DFT code", "energy_above_hull_meV_per_atom": 0, "magnetic_order": "antiferromagnetic"}, "notes_on_the_results": {"notes": ["The remaining notes are on the crystal's structure and ground state.", "Without a U, the gap in r²SCAN of a compound with moments on an open d shell can be several times too narrow."]}, "run_times": {"this_property": ["Our DFT code, r²SCAN single point with Bader charges (16 atoms, 200 k-points, spin-polarised): 50 s on 16 vCPUs (AMD EPYC)."]}}